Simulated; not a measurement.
{"formula": "Li4Sc3PuS8", "space_group": "R-3m", "property": "band gap", "method": {"name": "HSE06, without phonons or spin–orbit coupling", "program": "dft", "known_error": "We have no test on such magnets, and in our tests on four magnetic dioxides of actinides HSE06 missed the measured gap by 0.3 eV on average."}, "notes": ["Whether the gap is direct is left open, since the calculated cell is nearly 4 copies of a smaller one, whose bands it folds together.", "Spin–orbit coupling, which is left out, splits a partly filled f shell, and may change this gap markedly.", "The remaining notes are on the crystal's structure and ground state.", "A partly filled 5f shell has several states in r²SCAN, and a calculation can end in one that is up to 0.1 eV per atom above the lowest, with another gap and another ranking of the magnetic orders.", "r²SCAN puts the filled 5f levels of plutonium too high and the empty ones too low, so the real gap may be much wider than r²SCAN's.", "r²SCAN can choose the wrong magnetic order, or give one to a crystal that really has none."], "caution": "The crystal's structure or ground state is in some doubt; see the notes after the results.", "values": {"band_gap_eV": 1.65, "gap_type": null, "least_direct_gap_eV": null, "band_gap_with_spin_orbit_eV": null}, "structure": {"cell": {"a": 7.553, "c": 18.286}, "sites": [["Li", "3a", 0, 0, 0], ["Li", "9e", 0.5, 0, 0], ["Sc", "9d", 0.5, 0, 0.5], ["Pu", "3b", 0, 0, 0.5], ["S", "6c", 0, 0, 0.2461], ["S", "18h", 0.1588, 0.8412, 0.0853]], "relaxed_in": "r²SCAN", "starting_structure": "a calculated one from the Alexandria database"}, "ground_state": {"method": "r²SCAN", "program": "dft", "energy_above_hull_meV_per_atom": 21, "band_gap_eV": 0.64, "band_gap_with_spin_orbit_eV": 0.43, "magnetic_order": "ferromagnetic", "kind_of_order_is_decided_in_this_method": false}, "notes_on_the_results": {"notes": ["HSE06 with spin–orbit coupling isn't set up here for magnets. The change that the coupling makes in r²SCAN would leave a gap of 1.45 eV, but what it does to this partly filled shell there needn't hold in HSE06.", "The remaining notes are on the crystal's structure and ground state.", "The ground state's moments on plutonium are the spins alone, without the orbital moments that spin–orbit coupling brings. The real moments on plutonium, and their order, may be quite different, or they may vanish.", "The magnetic order is undecided, since the lowest states are too close to rank with confidence."]}, "run_times": {"this_property": ["HSE06 single point with band energies, 2 runs (16 atoms, 3×3×3 k-mesh, bands at 8 k-points, spin-polarised): 6.0 to 9.0 min each on 16 vCPUs (Intel Xeon).", "PBEsol+U single point, 2 runs (16 atoms, 2×2×2 k-mesh, spin-polarised): 7 to 13 s each on 4 vCPUs (Intel Xeon).", "PBEsol+U search for the lowest filling of the orbitals (16 atoms, 2×2×2 k-mesh, spin-polarised, light settings): 13 s on 4 vCPUs (Intel Xeon).", "Together these used 4.0 vCPU-hours."]}}